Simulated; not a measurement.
{"formula": "Dy3CuGeSe7", "space_group": "P6_3", "property": "band gap", "method": {"name": "HSE06, without phonons or spin–orbit coupling", "program": "our DFT code", "known_error": "In our tests on 80 compounds of Cu or Ag, HSE06 missed the measured gap by 0.35 eV on average, and was usually too narrow."}, "notes": ["HSE06's band edges were sought on its k-mesh, at points where the ground state's bands lie at or near their edges, and where its own levels pointed to a narrower gap. So a place that symmetry doesn't fix is usually taken from those bands, and is only rough.", "Real 4f levels can lie within the gap, and absorb light below it.", "Coordinates of k are in the reciprocal axes of the conventional cell.", "The remaining notes are on the crystal's structure and ground state.", "Dy is calculated as trivalent, with its 4f electrons held in the core, so their moment and levels are left out. Its PAW file is pslibrary's, regenerated with an added f projector that was set by agreement with VASP."], "structure": {"cell": {"a": 10.234, "c": 6.168}, "sites": [["Dy", "6c", 0.1411, 0.3574, 0], ["Cu", "2a", 0, 0, 0.4271], ["Ge", "2b", "1/3", "2/3", 0.5832], ["Se", "2b", "1/3", "2/3", 0.2031], ["Se", "6c", 0.0931, 0.5719, 0.746], ["Se", "6c", 0.107, 0.262, 0.4485]], "relaxed_in": "r²SCAN", "starting_structure": "a measured one from the Crystallography Open Database"}, "values": {"band_gap_eV": 2.04, "gap_type": "direct", "valence_top_at": "near k = (0, 0, 0.34)", "conduction_bottom_at": "near k = (0, 0, 0.34)", "least_direct_gap_eV": 2.04}, "ground_state": {"method": "r²SCAN", "program": "our DFT code", "energy_above_hull_meV_per_atom": 7, "band_gap_eV": 1.46, "magnetic_order_without_4f_moments": "none"}, "run_times": {"this_property": ["Our DFT code, HSE06 single point with band energies (24 atoms, 45 k-points, bands at 6 k-points): 8.8 min on 32 vCPUs (AMD EPYC)."]}}